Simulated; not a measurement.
{"formula": "NaBrO2·3H2O", "space_group": "P-1", "property": "Bader charges", "method": {"name": "r²SCAN+rVV10, with Bader's analysis of the density", "program": "our DFT code", "known_error": "In our tests on over 100 crystals, our DFT code's and VASP's mean charges of an element differed by 0.01 e in the median, and by about 0.3 e at most, in perchlorates, where our DFT code's match a calculation with all the electrons."}, "notes": ["Sites are numbered by element in the order of the structure's list, and are given only where an element's atoms differ by 0.05 e or more.", "A Bader charge is not an oxidation state: in a salt it's usually smaller, and in an alloy it also counts how the atoms share the space.", "Our own script averages the atoms' charges, and gives any maximum of the density on a bond between two like atoms of a non-metal or metalloid to those atoms.", "The remaining notes are on the crystal's structure and ground state.", "The gap in r²SCAN+rVV10 is typically 20 to 30% too narrow, by our tests."], "structure": {"cell": {"a": 5.262, "b": 6.392, "c": 8.77, "alpha": 72.18, "beta": 86.57, "gamma": 69.93}, "sites": [["Na", "2i", 0.2313, 0.0455, 0.0993], ["H", "2i", 0.0929, 0.9233, 0.6491], ["H", "2i", 0.1197, 0.8264, 0.4326], ["H", "2i", 0.2009, 0.1712, 0.7613], ["H", "2i", 0.2412, 0.5947, 0.0635], ["H", "2i", 0.3036, 0.3721, 0.7611], ["H", "2i", 0.3646, 0.7283, 0.9167], ["Br", "2i", 0.3728, 0.3376, 0.3804], ["O", "2i", 0.0097, 0.9259, 0.3336], ["O", "2i", 0.2181, 0.7523, 0.99], ["O", "2i", 0.3005, 0.6521, 0.6168], ["O", "2i", 0.3184, 0.2116, 0.8216], ["O", "2i", 0.3235, 0.3185, 0.1934]], "relaxed_in": "r²SCAN+rVV10", "starting_structure": "a calculated one from the Materials Project"}, "values": {"mean_charges_e": {"Na": 0.89, "H": 0.62, "Br": 1.12, "O": -1.15}, "charges_of_unlike_sites_e": {"O1": -1.27, "O2": -1.28, "O3": -0.95, "O4": -1.28, "O5": -0.96}, "mean_basin_volumes_Å3": {"Na": 8.1, "H": 1.8, "Br": 24.6, "O": 17.7}}, "ground_state": {"method": "r²SCAN+rVV10", "program": "our DFT code", "energy_above_hull_meV_per_atom": 70, "magnetic_order": "none"}, "run_times": {"this_property": ["Our DFT code, r²SCAN+rVV10 single point with Bader charges (26 atoms, 160 k-points): 18 s on 16 vCPUs (AMD EPYC)."]}}